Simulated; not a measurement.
{"formula": "FeSe", "space_group": "P4/nmm", "property": "lattice thermal conductivity", "of": {"temperature_K": 600}, "method": {"name": "the phonons' Boltzmann equation with three-phonon, four-phonon and isotope scattering but none by spins, and wave-like tunnelling between branches, on forces from r²SCAN+rVV10", "program": "The DFT code, phono3py 4.13 and FourPhonon 1.3, with our own scripts for the force constants", "known_error": "In our tests near 300 K, some in PBEsol, crystals that were too anharmonic for this method or had imaginary modes came out at 0.3 to 4 times the measured value."}, "notes": ["Wavevectors q are in the reciprocal axes of the conventional cell.", "The remaining notes are on the crystal's structure and ground state.", "In square sheets of Fe in tetrahedra, r²SCAN gives moments that are too large, and often a gap. Real crystals with such sheets are mostly metals, with smaller moments or, as in FeSe and LiFeAs, no magnetic order.", "r²SCAN+rVV10 can choose the wrong magnetic order, or give one to a crystal that really has none."], "caution": "Some of these results are doubtful; see the notes after them.", "values": {"conductivity_W_per_m_K": null}, "structure": {"origin_choice": 2, "cell": {"a": 3.91, "c": 5.496}, "sites": [["Fe", "2a", 0.75, 0.25, 0], ["Se", "2c", 0.25, 0.25, 0.2609]], "relaxed_in": "r²SCAN+rVV10", "starting_structure": "a measured one from the Crystallography Open Database"}, "ground_state": {"method": "r²SCAN+rVV10", "program": "dft", "energy_above_hull_meV_per_atom": 0, "magnetic_order": "antiferromagnetic"}, "notes_on_the_results": {"notes": ["The conductivity isn't settled, since in displacements as large as thermal motion's at 600 K the cubic forces are 30.2% of the harmonic ones, and we trust force constants of the lattice at rest only up to 30%. Its phonons' widths are on average 4.2% of their frequencies. The fitted force constants give no imaginary phonon.", "The solution itself came to 2.42 W/(m K), as a mean over directions. That and the figures below may be far off, and count as no values. In our tests, crystals that were too anharmonic mostly came out at 0.4 to 0.9 times their measured conductivities, but CuI at 4 times. The force constants were fitted to the forces in 70 randomly displaced supercells, without the long-range forces of Born charges, which couldn't be calculated.", "By direction, the solution came to 3.32 W/(m K) in the plane of a and b, and 0.63 along c. Across weak bonds the value is the least sure: in three layered crystals, other random supercells moved it by 11 to 24%, and the ratio of the best direction to the worst by up to 37%.", "The forces are those of the antiferromagnetic state that was calculated, at 0 K. Its spins then have less symmetry than the crystal, so the fit averages the force constants over their domains, and misses the harmonic forces by 9.3%. Heat that the spins carry is left out, and so is their scattering of phonons. That scattering would lower the lattice's part, above all where the spins are disordered. In our test at 300 K, MnF₂, MnO and MnTe, and NiO and Fe₂O₃ with a U, came out at 0.7 to 1.4 times their measured conductivities, but Cr₂O₃ at 3.4 times.", "The heat capacity is 1.94 MJ/(m³ K). In displacements as large as classical thermal motion's, the cubic forces are 30% of the harmonic ones. The strongest bonds set that figure, which says little of a loosely held atom. Over all the modes, most of which carry little heat, the phonons' widths are on average 4.2% of their frequencies, and would be 1.8% without four-phonon scattering. Four-phonon collisions make 50% of the scattering of those that carry the heat.", "Half of the heat is carried by phonons below 44 cm⁻¹, and nine tenths below 184, in a spectrum that reaches 278. Half is carried by free paths of over 12 nm, in modes that hold 2.3% of the heat capacity. Half is carried by phonons that are faster than 1.9 km/s, and half by those that live longer than 5.6 ps. These medians follow whichever modes still carry the heat, so more scattering can raise them. Those figures are of the mean over directions. In the worst one, half of the heat is carried by modes that hold 0.14% of the heat capacity, and the carriers' velocities have a median component that way of 1.1 km/s, and their lifetimes a median of 23 ps. In the best, those are 1.6%, 1.6 km/s and 5.0 ps.", "By frequency, in steps of 25 cm⁻¹ from zero, the shares of the heat are 24, 33, 17, 8, 2, 2, 3, 5 and 3%, with 4% above 225. By branch, counted from the lowest at each wavevector, the first 6 carry 21, 22, 39, 2, 3 and 2%, and the other 6 together 11%.", "These are the 8 modes with the largest shares of the heat on this mesh of 3,757 wavevectors, each with its number of equivalent wavevectors, its frequency, speed and lifetime, and their joint share: branch 3 at q = (1/17, 0, 0), ×4, 18 cm⁻¹, 3.5 km/s, 74 ps, 4.2%; branch 3 at q = (1/17, 0, 1/13), ×8, 21 cm⁻¹, 3.2 km/s, 51 ps, 3.9%; branch 3 at q = (1/17, 1/17, 1/13), ×8, 31 cm⁻¹, 3.9 km/s, 20 ps, 2.0%; branch 2 at q = (1/17, 0, 1/13), ×8, 15 cm⁻¹, 2.4 km/s, 36 ps, 1.6%; branch 3 at q = (0, 0, 1/13), ×2, 11 cm⁻¹, 2.3 km/s, 140 ps, 1.5%; branch 2 at q = (1/17, 0, 0), ×4, 14 cm⁻¹, 2.6 km/s, 47 ps, 1.5%; branch 3 at q = (2/17, 1/17, 1/13), ×16, 45 cm⁻¹, 3.6 km/s, 8.7 ps, 1.3%; branch 3 at q = (1/17, 1/17, 0), ×4, 30 cm⁻¹, 4.0 km/s, 20 ps, 1.3%. The modes nearest Γ also stand for the longer waves that the mesh misses, so their shares, and those of the lowest frequencies, depend on the mesh. The four-phonon rates are sampled at random, so the lifetime and share of a mode that is scattered mostly that way can be far off.", "It would be 134% higher without four-phonon scattering, the same with one isotope of each element, and 6% lower by relaxation times, which treat every collision as resisting the flow. The rise without four-phonon scattering is more than those collisions' share suggests, partly since it rests on modes with little other scattering, which are sampled coarsely. Tunnelling between modes gives 4% of it, or 0.09 W/(m K), which is left out of the shares of the heat above. Our own correction for the longest sound waves, which phono3py's mesh samples poorly, gives 8% of the conductivity. In grains of 100 nm, whose walls scatter every phonon, it is 1.91 W/(m K), or 79% as much. Of the heat in those grains, tunnelling aside, half is carried below 52 cm⁻¹ and nine tenths below 195, and the lowest three branches carry 77%. With the bulk crystal's tunnelling, the conductivity within such a grain is 2.67 W/(m K) along a, 2.67 along b and 0.40 along c. Tunnelling isn't calculated again for the mean values without four-phonon scattering, with one isotope of each element and in grains, but is held at 0.09 W/(m K).", "By the fitted force constants, the lowest optical mode at Γ is 108 cm⁻¹, moving the atoms mostly perpendicular to c, with 71% of its kinetic energy on Se and 29% on Fe; and the lowest mode of the waves that double the cell, at Z, is 31 cm⁻¹, moving the atoms mostly perpendicular to c, with 57% of its kinetic energy on Se and 43% on Fe. Under 40 cm⁻¹ the fit can be off by tens of cm⁻¹, and can hide a weak instability.", "At 600 K its phonons are strongly damped. Heat then also shifts their frequencies, which is left out, and can change the value by a third or more.", "A separate calculation of its harmonic spectrum, by frozen waves, found no imaginary mode at its own wavevectors.", "The remaining notes are on the crystal's structure and ground state.", "Its volume ends 7% larger than in the measured structure from which it began, which is beyond the usual error.", "Only estimates put some other structures of this formula higher, so one may still be lower. They rest partly on a stored DFT result in the DFT code's r²SCAN, shifted by a fit to the scale of the DFT code's r²SCAN+rVV10, and partly on structures that a learned potential relaxed, and DFT didn't.", "In its magnetic order, a distortion strains the crystal by up to 2.6%, which is averaged out in the structure that is given."]}, "run_times": {"this_property": ["Drawing of randomly displaced supercells: 1 s on 4 vCPUs (AMD EPYC).", "r²SCAN+rVV10 single point, 74 runs (spin-polarised): from 15 s (24 atoms, 9 k-points) to 84 s (40 atoms, 24 k-points) on 16 vCPUs, summing to 41 min.", "PBEsol+U single point, 2 runs (8 atoms, spin-polarised): 6 s (72 k-points) and 15 s (256 k-points) on 4 vCPUs (AMD EPYC).", "PBEsol+U relaxation (8 atoms, 128 k-points, spin-polarised, 7 steps): 25 s on 4 vCPUs (AMD EPYC).", "PBEsol+U relaxation (8 atoms, 240 k-points, spin-polarised, 2 steps): 6 s on 16 vCPUs (AMD EPYC).", "PBEsol+U single point with band energies (8 atoms, 240 k-points, bands at 127 k-points, spin-polarised): 10 s on 16 vCPUs (AMD EPYC).", "PBEsol+U single point with band energies (8 atoms, 240 k-points, bands at 14 k-points, spin-polarised): 15 s on 4 vCPUs (AMD EPYC).", "PBEsol+U DFPT permittivity and Born charges with their ground state, 2 runs (8 atoms, spin-polarised): 7.3 min (240 k-points, 1,008-point k-mesh for the field's response in a reduced basis) and 19 min (864 k-points, 1,152-point k-mesh for the field's response in a reduced basis) on 32 vCPUs (Intel Xeon).", "phono3py and FourPhonon, phonon Boltzmann transport with three-phonon scattering and randomly sampled four-phonon processes, after a fit of force constants to given forces (4 atoms, 3,757 three-phonon q-points): 2.3 min on 16 vCPUs (AMD EPYC).", "Together these used 26 vCPU-hours."]}}